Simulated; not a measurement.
{"material": "amorphous Sb₄₀As₂₀Te₄₀", "nominal_atomic_percent": {"As": 20.0, "Sb": 40.0, "Te": 40.0}, "how_its_cells_were_made": "A learned potential (a NEP) cooled 6 melts of about 100 atoms (starting temperature 1200 K) at 0.7 to 2.1 K/ps, under 0.3 GPa, and another, PET-MAD, annealed them. VASP, in r²SCAN+rVV10 without spin, then relaxed each glass's atoms and volume at 0 K. The melts were cooled under a load, which was chosen to bring six trial glasses near their measured densities. So fast a quench leaves more disorder than a real glass has, and the composition may really crystallise or unmix.", "cell": "Number 1 of 6. One cell's values scatter about the glass's.", "atoms_in_the_cell": {"As": 20, "Sb": 40, "Te": 40}, "structure": {"method": "A learned potential's quench, last relaxed in r²SCAN+rVV10 by our DFT code.", "cubic_cell_side_angstrom": 14.769, "positions_angstrom": {"As": [[10.71, 7.72, 14.63], [4.59, 12.96, 2.83], [6.45, 13.97, 5.44], [10.24, 6.63, 12.49], [3.44, 6.95, 3.38], [3.44, 10.01, 1.58], [14.4, 12.46, 10.89], [3.7, 3.34, 1.49], [1.63, 8.72, 0.48], [11.0, 2.31, 13.5], [9.06, 8.31, 11.03], [8.48, 5.03, 13.13], [3.91, 5.35, 9.47], [4.3, 4.91, 4.53], [5.08, 10.08, 14.53], [2.98, 0.07, 6.74], [12.96, 8.39, 13.84], [4.35, 0.68, 2.68], [7.94, 0.13, 7.14], [9.88, 3.57, 11.7]], "Sb": [[8.99, 9.15, 2.0], [7.7, 10.25, 12.39], [1.11, 7.11, 4.62], [12.02, 11.66, 11.8], [7.22, 6.39, 10.36], [10.7, 7.65, 8.2], [11.94, 13.99, 5.53], [9.73, 1.1, 5.01], [5.74, 4.02, 14.52], [1.88, 7.15, 9.59], [13.42, 4.99, 10.87], [13.63, 1.5, 5.03], [4.09, 1.19, 8.96], [6.84, 1.39, 1.85], [4.55, 12.69, 6.93], [4.86, 1.38, 5.25], [9.5, 11.18, 5.63], [12.36, 0.55, 11.98], [4.29, 12.8, 11.88], [3.59, 11.12, 4.68], [0.97, 12.07, 3.56], [11.55, 5.67, 1.4], [8.77, 12.44, 10.73], [12.84, 10.99, 14.51], [5.45, 7.73, 8.46], [12.18, 2.85, 8.51], [10.87, 14.38, 1.12], [9.21, 4.1, 0.81], [6.49, 12.03, 1.1], [8.6, 8.58, 6.4], [13.19, 13.31, 8.57], [14.52, 2.03, 1.21], [2.54, 12.52, 1.13], [12.56, 12.86, 2.97], [0.35, 9.96, 10.24], [14.21, 9.76, 7.42], [8.15, 1.63, 10.92], [2.27, 3.46, 8.58], [2.24, 5.6, 1.34], [3.06, 4.33, 11.85]], "Te": [[5.64, 14.11, 14.1], [2.21, 2.15, 14.47], [6.81, 8.12, 0.33], [12.97, 4.03, 14.07], [11.48, 10.96, 8.28], [2.98, 11.02, 9.44], [13.74, 14.36, 14.36], [7.05, 10.18, 8.21], [12.07, 6.99, 5.8], [6.29, 13.58, 9.94], [11.48, 10.36, 3.77], [5.38, 2.38, 12.16], [9.16, 14.38, 12.84], [14.57, 2.4, 11.24], [0.79, 6.4, 12.18], [0.22, 4.41, 2.96], [0.82, 10.72, 13.71], [2.24, 8.89, 6.59], [0.01, 8.95, 2.58], [10.52, 0.68, 9.24], [11.09, 3.49, 5.98], [6.86, 2.34, 7.9], [0.62, 12.33, 7.07], [6.13, 5.77, 6.18], [4.39, 6.3, 13.41], [7.2, 5.56, 2.33], [9.04, 5.28, 8.48], [14.42, 5.74, 8.28], [7.52, 3.22, 4.02], [9.88, 6.72, 4.03], [4.16, 8.94, 10.94], [12.37, 8.88, 11.28], [14.56, 1.34, 7.76], [1.07, 0.3, 3.57], [8.43, 14.01, 2.81], [11.46, 1.92, 2.59], [2.16, 3.9, 5.78], [9.46, 11.13, 14.47], [7.17, 10.31, 3.87], [2.46, 0.04, 11.17]]}}, "density": {"method": "The volume that VASP's r²SCAN+rVV10 gave after the learned potential's quench.", "known_error": "It was about 4% under the measured density in 32 chalcogenide glasses and films.", "g_per_cm3": 5.91}, "thermal_conductivity": {"method": "Calculated by the harmonic theory of Allen and Feldman, in r²SCAN+rVV10 without spin, by our plane-wave PAW DFT code. That relaxed the cell's atoms again at its volume, to 0.003 eV/Å, and found its force constants by perturbation theory, at 300 eV and Γ. They were interpolated to 4×4×4 wavevectors. The long-ranged forces of the Born charges are left out in this cell, where the filled and empty levels at that k-point, which may be a defect's, lie within 0.5 eV, and the levels there are smeared by 0.05 eV. A mode's diffusivity sums its couplings to the others by the heat flux, and we gave that sum's delta function a Gaussian's standard deviation of 0.29 meV, which is four spacings of the lower half of the modes. The modes have Bose–Einstein statistics, and the structure is frozen at every temperature. Anharmonicity, the long free paths of sound waves, any electrons' heat and a film's interfaces are left out.", "known_error": "It usually reads low, and it failed its check on changes. For about 35 chalcogenide glasses and films at room temperature, it gave a median of about 0.75 of the measured value, and 0.6 to 1.15 for eight in ten. Most bulk selenides read about 0.7, as did Ge₂Sb₂Te₅, the best-measured film, while one laboratory's films and two Te-rich glasses mostly read high. It followed the changes among bulk Ge–Ga–Se glasses, but among like tellurides it did worse than assuming none. Other temperatures are unchecked, and many such glasses soften or crystallise below 600 K.", "at_300_k_w_per_m_k": 0.172, "along_x_y_and_z_at_300_k_w_per_m_k": [0.171, 0.167, 0.178], "by_temperature_w_per_m_k": {"100 K": 0.162, "150 K": 0.168, "200 K": 0.171, "250 K": 0.172, "300 K": 0.172, "400 K": 0.173, "500 K": 0.173, "600 K": 0.173}}, "notes_on_the_results": {"remarks": ["3 of the 6 melts showed Bragg peaks at first, and ended amorphous only when cooled again, faster."]}, "run_times": ["r²SCAN+rVV10 relaxation, perturbation theory and Allen–Feldman sums in our DFT code (100 atoms): 2,923 s on 16 vCPUs (AMD EPYC)."]}